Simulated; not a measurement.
{"material": "amorphous Al₃₉Y₂₆Si₁₈Ba₁₇ oxynitride with 41% N", "family": "silicate glasses and oxynitrides", "design": {"base": "Al", "second": "Si", "second_percent": 18, "third": "Y", "third_percent": 26, "fourth": "Ba", "fourth_percent": 17, "nitrogen": 41}, "nominal_atomic_percent": {"Al": 17.34, "Ba": 7.56, "N": 22.77, "O": 32.77, "Si": 8.0, "Y": 11.56}, "method": "One cell of this glass, which learned potentials quenched from the melt and DFT then relaxed. One cell's values scatter about the glass's. Springs kept the hot anions from pairing. So fast a quench leaves more disorder than a real glass has, and the composition may really crystallise or unmix. VASP then calculated the cells in r²SCAN+rVV10 at one k-point, without spin. A cell counts as relaxed if no force is over 0.15 eV/Å. A learned potential proposes how the ions follow a strain or a field, and directions in which it slides are pinned. That can leave one cell's modulus a fifth too high. The moduli are Voigt's averages, an upper bound. Neighbours are counted within 1.32 times the cation's usual distance to its three nearest anions, and their means are over the cations. The mean bond length averages each kind of bond's median. The formation energy is from the elements' crystals and molecules, whose runs had their own cutoff and k-meshes, with no correction. The electrons' responses are plain r²SCAN's. The spectrum is of independent electrons on a finer mesh, with the empty bands raised by HSE06's shift. Tauc's line is fitted where α is 30,000 to 200,000 per cm, and no gap is given where it ends well below the cells' lowest transitions. The index is at 633 nm, from ε∞ in a finite field, with that spectrum's dispersion.", "check_against_measurements": {"summary": "Against measurements on dense films and bulk glasses of oxides and oxynitrides, this method's mean error, and its root-mean-square error in a change, were: density 1% low and 5% (45 cases); Young's modulus 18% low and 21% (29 cases); index 1% high and 3% (34 cases); dielectric constant κ 3% low and 37% (76 cases); Tauc gap 13% low and 23% (31 cases, and 1 with no value). Over amorphous materials of all sorts, they were 1% high and 2% for 50 bond lengths, and 1% high and 13% for 53 coordination numbers. No formation energy or thermal conductivity was compared.", "properties": {"density": {"bar": "met", "least_change_taken_as_resolved": "12%"}, "Young's modulus": {"bar": "missed, with an error in a change of 21% (23% among films), against a bar of 11% and 64% for predicting no change", "least_change_taken_as_resolved": "26%"}, "refractive index": {"bar": "missed, with an error in a change of 4.1% among films, against a bar of 3.5% and 19% for predicting no change", "least_change_taken_as_resolved": "7%"}, "dielectric constant κ": {"bar": "missed, with an error in a change of 37% (45% among films), against a bar of 15% and 90% for predicting no change", "least_change_taken_as_resolved": "45%"}, "Tauc gap": {"bar": "missed, with an error in a change of 23%, against a bar of 9% and 39% for predicting no change", "least_change_taken_as_resolved": "26%"}, "mean bond length": {"bar": "missed, with an error in a change of 2.7% among films, against a bar of 2% and 22% for predicting no change", "least_change_taken_as_resolved": "4%"}, "mean coordination number": {"bar": "missed, with an error in a change of 13% (15% among films), against a bar of 10% and 69% for predicting no change", "least_change_taken_as_resolved": "17%"}}}, "atoms_in_the_cell": {"Al": 18, "Ba": 8, "N": 23, "O": 33, "Si": 8, "Y": 11}, "density_g_per_cm3": 4.225, "youngs_modulus_gpa": 109.764, "mean_coordination": 5.133, "mean_bond_length_angstrom": 2.214, "formation_energy_ev_per_atom": -2.496, "static_dielectric_constant": 13.015, "refractive_index": 1.976, "tauc_gap_ev": 3.585, "bulk_modulus_gpa": 82.513, "shear_modulus_gpa": 42.934, "electronic_dielectric_constant": 3.758, "hse06_gap_between_levels_at_gamma_ev": 3.364, "failures": [], "structure_from_the_learned_potential": {"cubic_cell_side_angstrom": 11.275, "positions_angstrom": {"Al": [[7.839, 6.225, 2.023], [9.925, 4.743, 2.826], [2.913, 0.903, 3.463], [7.193, 10.38, 7.301], [2.464, 7.223, 5.505], [9.721, 9.826, 9.413], [2.754, 9.232, 8.949], [6.153, 3.682, 8.656], [7.293, 9.747, 10.52], [3.468, 9.03, 0.692], [10.798, 1.499, 2.643], [0.021, 6.114, 7.343], [5.461, 11.241, 1.391], [5.733, 1.385, 3.474], [9.645, 7.646, 0.113], [0.338, 9.041, 7.063], [9.483, 10.96, 5.147], [3.669, 3.626, 8.871]], "Ba": [[2.102, 2.647, 0.539], [9.507, 7.471, 4.789], [8.844, 1.433, 10.431], [0.452, 1.096, 7.712], [5.969, 3.216, 0.891], [4.472, 6.312, 3.256], [1.473, 3.824, 4.893], [5.965, 9.386, 4.002]], "N": [[4.424, 9.151, 8.267], [8.172, 5.055, 3.406], [0.894, 7.442, 6.419], [0.148, 7.82, 11.046], [6.691, 8.728, 6.608], [4.215, 7.198, 0.578], [4.812, 3.913, 7.377], [0.525, 5.679, 9.13], [2.018, 2.984, 8.96], [0.101, 4.227, 7.001], [6.652, 5.771, 0.644], [7.036, 7.885, 2.11], [9.068, 9.385, 11.205], [8.968, 6.412, 10.213], [8.008, 10.076, 8.861], [10.704, 8.928, 2.462], [10.547, 3.205, 9.375], [4.323, 1.321, 2.269], [6.396, 8.164, 10.463], [6.329, 0.013, 11.053], [6.8, 5.343, 9.05], [3.327, 5.595, 5.478], [1.698, 5.734, 0.326]], "O": [[8.535, 9.787, 4.278], [6.424, 2.935, 3.952], [8.281, 3.948, 11.032], [9.624, 6.149, 1.522], [3.797, 4.54, 1.482], [9.466, 6.272, 7.15], [10.917, 11.052, 9.757], [11.196, 5.603, 3.606], [6.022, 5.22, 5.191], [3.094, 10.516, 4.072], [4.786, 9.665, 1.608], [3.946, 8.466, 5.708], [8.086, 3.643, 5.773], [2.729, 1.504, 5.182], [7.496, 2.631, 8.259], [3.874, 5.022, 10.128], [1.308, 1.118, 2.663], [10.588, 3.241, 2.146], [10.175, 0.471, 1.357], [5.056, 6.666, 7.218], [10.992, 10.109, 5.737], [3.088, 10.126, 10.491], [5.476, 0.588, 4.989], [2.082, 7.638, 3.807], [1.718, 10.02, 7.734], [1.973, 9.187, 1.569], [10.117, 0.978, 4.157], [10.279, 8.711, 8.174], [2.449, 7.588, 9.536], [8.297, 0.239, 6.364], [5.761, 0.261, 7.512], [6.819, 0.314, 2.547], [4.97, 2.595, 9.666]], "Si": [[7.628, 5.409, 10.527], [3.391, 5.63, 0.344], [6.088, 7.458, 0.697], [4.72, 5.251, 6.329], [1.202, 6.766, 10.257], [0.656, 3.964, 8.628], [7.227, 4.262, 4.548], [5.079, 8.336, 6.933]], "Y": [[6.779, 1.858, 6.311], [8.126, 7.552, 8.366], [8.793, 10.124, 2.153], [3.742, 11.045, 6.063], [4.84, 6.964, 9.436], [9.114, 4.153, 7.686], [0.734, 7.09, 2.074], [1.123, 9.672, 3.736], [4.892, 0.146, 9.485], [10.401, 4.781, 10.914], [0.25, 10.025, 0.469]]}}, "structure_relaxed_by_dft": {"cubic_cell_side_angstrom": 11.265, "positions_angstrom": {"Al": [[7.828, 6.228, 2.018], [9.909, 4.74, 2.815], [2.902, 0.905, 3.45], [7.192, 10.376, 7.288], [2.468, 7.206, 5.506], [9.71, 9.819, 9.405], [2.756, 9.217, 8.938], [6.145, 3.664, 8.666], [7.29, 9.73, 10.515], [3.461, 9.019, 0.697], [10.784, 1.509, 2.623], [0.017, 6.113, 7.324], [5.453, 11.234, 1.382], [5.727, 1.391, 3.471], [9.64, 7.62, 0.068], [0.344, 9.045, 7.059], [9.476, 10.965, 5.134], [3.663, 3.628, 8.863]], "Ba": [[2.114, 2.641, 0.528], [9.493, 7.478, 4.778], [8.836, 1.426, 10.433], [0.382, 1.095, 7.657], [5.961, 3.204, 0.89], [4.48, 6.308, 3.263], [1.482, 3.823, 4.889], [5.947, 9.39, 4.001]], "N": [[4.43, 9.138, 8.265], [8.161, 5.056, 3.399], [0.895, 7.447, 6.407], [0.154, 7.812, 11.033], [6.684, 8.727, 6.596], [4.208, 7.19, 0.584], [4.815, 3.907, 7.386], [0.534, 5.672, 9.107], [2.016, 2.975, 8.921], [0.085, 4.227, 6.989], [6.646, 5.773, 0.648], [7.029, 7.889, 2.106], [9.066, 9.364, 11.186], [8.97, 6.377, 10.182], [7.996, 10.069, 8.854], [10.693, 8.922, 2.508], [10.552, 3.193, 9.382], [4.317, 1.322, 2.26], [6.389, 8.152, 10.449], [6.332, 0.013, 11.038], [6.778, 5.328, 9.056], [3.334, 5.587, 5.484], [1.685, 5.709, 0.322]], "O": [[8.513, 9.792, 4.282], [6.429, 2.934, 3.953], [8.267, 3.939, 11.031], [9.613, 6.151, 1.519], [3.795, 4.534, 1.5], [9.453, 6.28, 7.131], [10.914, 11.04, 9.744], [11.186, 5.582, 3.605], [6.027, 5.215, 5.199], [3.102, 10.513, 4.067], [4.783, 9.659, 1.602], [3.937, 8.453, 5.701], [8.092, 3.648, 5.781], [2.704, 1.502, 5.168], [7.491, 2.624, 8.264], [3.862, 5.008, 10.128], [1.306, 1.149, 2.64], [10.559, 3.249, 2.094], [10.166, 0.466, 1.351], [5.069, 6.66, 7.218], [10.981, 10.124, 5.742], [3.092, 10.108, 10.483], [5.465, 0.605, 4.988], [2.084, 7.6, 3.802], [1.74, 10.023, 7.712], [1.973, 9.18, 1.582], [10.103, 0.994, 4.141], [10.273, 8.711, 8.164], [2.452, 7.577, 9.53], [8.309, 0.249, 6.37], [5.759, 0.256, 7.501], [6.807, 0.318, 2.54], [4.951, 2.583, 9.671]], "Si": [[7.619, 5.401, 10.522], [3.377, 5.624, 0.354], [6.077, 7.455, 0.697], [4.726, 5.241, 6.337], [1.199, 6.752, 10.244], [0.653, 3.959, 8.607], [7.234, 4.261, 4.549], [5.076, 8.331, 6.923]], "Y": [[6.783, 1.857, 6.305], [8.109, 7.546, 8.348], [8.784, 10.093, 2.15], [3.723, 11.053, 6.066], [4.839, 6.944, 9.428], [9.088, 4.172, 7.714], [0.715, 7.08, 2.07], [1.146, 9.63, 3.753], [4.89, 0.135, 9.478], [10.409, 4.739, 10.933], [0.244, 10.02, 0.482]]}}, "run_times": ["melt and quench on the learned potential PET-MAD-S 1.6 (with VASP's single points, to correct its pressure), 6 runs (97 to 101 atoms): 7,161 to 7,559 s each on 4 vCPUs (AMD EPYC).", "r²SCAN+rVV10 relaxation in VASP, 6 runs (97 to 101 atoms): 418 to 1,149 s each on 16 vCPUs (AMD EPYC, Intel Xeon).", "r²SCAN response to a field in VASP, 4 runs (97 to 101 atoms): 863 to 2,120 s each on 16 vCPUs (AMD EPYC, Intel Xeon).", "r²SCAN+rVV10 force constants in VASP, 4 runs (97 to 101 atoms): 464 to 903 s each on 16 vCPUs (AMD EPYC, Intel Xeon).", "r²SCAN+rVV10 elastic constants in VASP, 6 runs (97 to 101 atoms): 671 to 1,448 s each on 16 vCPUs (AMD EPYC, Intel Xeon).", "HSE06 levels in VASP, 4 runs (97 to 101 atoms): 182 to 293 s each on 16 vCPUs (AMD EPYC, Intel Xeon).", "r²SCAN optical spectrum in VASP, 4 runs (97 to 101 atoms): 459 to 788 s each on 16 vCPUs (AMD EPYC, Intel Xeon)."]}